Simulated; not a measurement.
{"formula": "MgZr(PO4)2·4H2O", "space_group": "P-1", "property": "lattice thermal conductivity", "of": {"temperature_K": 300}, "method": {"name": "the phonons' Boltzmann equation with three-phonon, four-phonon and isotope scattering, and wave-like tunnelling between branches, on forces from r²SCAN", "program": "The DFT code, phono3py 4.13 and FourPhonon 1.3, with our own scripts for the force constants", "known_error": "In our tests near 300 K, some in PBEsol, crystals that were too anharmonic for this method or had imaginary modes came out at 0.3 to 4 times the measured value."}, "notes": ["An element's sites are numbered in the order in which the structure lists them.", "Wavevectors q are in the reciprocal axes of the conventional cell.", "The remaining notes are on the crystal's structure and ground state.", "The gap in r²SCAN is typically 20 to 30% too narrow, by our tests."], "caution": "Some of these results are doubtful; see the notes after them.", "structure": {"cell": {"a": 5.259, "b": 9.394, "c": 9.626, "alpha": 97.14, "beta": 92.09, "gamma": 90.56}, "sites": [["Mg", "1a", 0, 0, 0], ["Mg", "1e", 0.5, 0.5, 0], ["Zr", "2i", 0.2436, 0.7529, 0.5096], ["H", "2i", 0.0549, 0.5904, 0.1256], ["H", "2i", 0.0874, 0.7702, 0.8332], ["H", "2i", 0.1778, 0.7405, 0.986], ["H", "2i", 0.2236, 0.1436, 0.8038], ["H", "2i", 0.3029, 0.6605, 0.2007], ["H", "2i", 0.3402, 0.2428, 0.0386], ["H", "2i", 0.4488, 0.3172, 0.1829], ["H", "2i", 0.4402, 0.0558, 0.8689], ["P", "2i", 0.2306, 0.0483, 0.3194], ["P", "2i", 0.2752, 0.4414, 0.6778], ["O", "2i", 0.0161, 0.1578, 0.3481], ["O", "2i", 0.0345, 0.3776, 0.599], ["O", "2i", 0.1604, 0.8138, 0.9223], ["O", "2i", 0.1626, 0.9092, 0.3803], ["O", "2i", 0.2263, 0.6286, 0.1078], ["O", "2i", 0.244, 0.449, 0.8358], ["O", "2i", 0.2636, 0.0145, 0.1622], ["O", "2i", 0.2769, 0.1054, 0.8886], ["O", "2i", 0.3284, 0.5934, 0.6393], ["O", "2i", 0.3557, 0.3347, 0.0981], ["O", "2i", 0.4779, 0.1149, 0.3897], ["O", "2i", 0.502, 0.3428, 0.6378]], "relaxed_in": "r²SCAN", "starting_structure": "a measured one from the Crystallography Open Database"}, "values": {"conductivity_W_per_m_K": null}, "ground_state": {"method": "r²SCAN", "program": "dft", "energy_above_hull_meV_per_atom": 0, "magnetic_order": "none"}, "notes_on_the_results": {"notes": ["The conductivity isn't settled, since the calculation gives its phonons a mean width of 62.8% of their frequencies, counting none as over 100%, which is too wide for the method, whose limit is 8%. That width may be the method's error, since the crystal has stiff bonds, with phonons up to 3775 cm⁻¹, and where such bonds swing, as in a molecular ion, this method can overstate four-phonon scattering. Without four-phonon scattering, whose calculated rates are unsure once they are so high, the mean width would be 5.0%. The fitted force constants give no imaginary phonon.", "The solution itself came to 1.38 W/(m K), as a mean over directions. That and the figures below may be far off, and count as no values. In our tests, crystals that were too anharmonic mostly came out at 0.4 to 0.9 times their measured conductivities, but CuI at 4 times. The force constants were fitted to the forces in 142 randomly displaced supercells, with Born charges found by perturbation theory with r²SCAN.", "By direction, the solution came to 1.08 W/(m K) along a, 1.17 along b and 1.86 along c, and its principal values are 0.86, 1.15 and 2.11. The lowest lies 25° from a.", "The heat capacity is 2.35 MJ/(m³ K). In displacements as large as classical thermal motion's, the cubic forces are 16% of the harmonic ones. The strongest bonds set that figure, which says little of a loosely held atom. Over all the modes, most of which carry little heat, the phonons' widths are on average 62.8% of their frequencies, and would be 5.0% without four-phonon scattering. Four-phonon collisions make 86% of the scattering of those that carry the heat.", "Half of the heat is carried by phonons below 106 cm⁻¹, and nine tenths below 320, in a spectrum that reaches 3775 and whose widest gap runs from 1689 to 3135. Half is carried by free paths of over 0.25 nm, in modes that hold 2.3% of the heat capacity. Half is carried by phonons that are faster than 2.2 km/s, and half by those that live longer than 0.16 ps. These medians follow whichever modes still carry the heat, so more scattering can raise them. Those figures are of the mean over directions. In the worst one, half of the heat is carried by modes that hold 1.5% of the heat capacity, and the carriers' velocities have a median component that way of 1.7 km/s, and their lifetimes a median of 0.15 ps. In the best, those are 0.54%, 1.8 km/s and 0.19 ps.", "By frequency, in steps of 200 cm⁻¹ from zero, the shares of the heat are 79, 13, 1, 1, 1 and 6%. By branch, counted from the lowest at each wavevector, the first 6 carry 18, 17, 4, 3, 1 and 2%, and the other 138 together 53%.", "These are the 8 modes with the largest shares of the heat on this mesh of 63 wavevectors, each with its number of equivalent wavevectors, its frequency, speed and lifetime, and their joint share: branch 1 at q = (1/7, 0, 0), ×2, 30 cm⁻¹, 3.6 km/s, 1.4 ps, 10.8%; branch 2 at q = (0, 0, 1/3), ×2, 35 cm⁻¹, 2.8 km/s, 0.67 ps, 4.7%; branch 2 at q = (1/7, 0, 0), ×2, 36 cm⁻¹, 4.2 km/s, 0.37 ps, 3.8%; branch 2 at q = (0, 1/3, 0), ×2, 42 cm⁻¹, 3.6 km/s, 0.29 ps, 3.4%; branch 1 at q = (0, 0, 1/3), ×2, 32 cm⁻¹, 2.6 km/s, 0.49 ps, 3.0%; branch 3 at q = (1/7, 0, 0), ×2, 47 cm⁻¹, 4.6 km/s, 0.23 ps, 2.9%; branch 1 at q = (0, 1/3, 0), ×2, 33 cm⁻¹, 3.2 km/s, 0.17 ps, 1.6%; branch 2 at q = (1/7, 1/3, −1/3), ×2, 69 cm⁻¹, 3.5 km/s, 0.10 ps, 0.9%. The modes nearest Γ also stand for the longer waves that the mesh misses, so their shares, and those of the lowest frequencies, depend on the mesh. The four-phonon rates are sampled at random, so the lifetime and share of a mode that is scattered mostly that way can be far off.", "It would be 63% higher without four-phonon scattering, the same with one isotope of each element, and the same by relaxation times. Tunnelling between modes gives 95% of it, or 1.3 W/(m K), which is left out of the shares of the heat above. In grains of 100 nm, whose walls scatter every phonon, it is 1.38 W/(m K), or 100% as much. That includes 1.3 W/(m K) of tunnelling, which was calculated again with the walls' scattering added to the modes' widths. Of the heat in those grains, tunnelling aside, half is carried below 107 cm⁻¹ and nine tenths below 320, and the lowest three branches carry 40%. With tunnelling, the conductivity within such a grain is 1.08 W/(m K) along a, 1.17 along b and 1.86 along c. Tunnelling isn't calculated again for the mean values without four-phonon scattering and with one isotope of each element, but is held at 1.3 W/(m K).", "By the fitted force constants, the lowest optical mode at Γ is 75 cm⁻¹, with 61% of its kinetic energy on O (11% on O10), 19% on Zr and 12% on P; and the lowest mode of the waves that double the cell, at q = (0, 0, 1/2), is 41 cm⁻¹, moving the atoms mostly along b, with 45% of its kinetic energy on O, 34% on Zr and 20% on P (10% on P2 and 10% on P1). A mode can be low because its atoms are heavy, so these shares needn't show which atom is held most loosely.", "At 300 K its phonons are strongly damped. Heat then also shifts their frequencies, which is left out, and can change the value by a third or more. The widths and the four-phonon share may be too high, and the conductivity too low, since the crystal has stiff bonds, with phonons up to 3775 cm⁻¹, and where such bonds swing, as in a molecular ion, this method can overstate four-phonon scattering. Hydrogen's zero-point motion is large, and its effect on the force constants is left out. In our test, r²SCAN gave LiH 1.5 times its measured conductivity, and NaH 3 times a pressed pellet's.", "A separate calculation of its harmonic spectrum, by frozen waves, found no imaginary mode at its own wavevectors."]}, "run_times": {"this_property": ["Drawing of randomly displaced supercells: 14 s on 4 vCPUs (AMD EPYC).", "r²SCAN single point, 146 runs: from 6 s (144 atoms, 3 k-points) to 64 s (240 atoms, 4 k-points) on 16 vCPUs, summing to 43 min.", "r²SCAN DFPT permittivity and Born charges with their ground state (48 atoms, 24 k-points, further k-points of its own for the field's response): 49 s on 16 vCPUs (AMD EPYC).", "phono3py and FourPhonon, phonon Boltzmann transport with three-phonon scattering and randomly sampled four-phonon processes, after a fit of force constants to given forces (48 atoms, 63 three-phonon q-points): 99 min on 16 vCPUs (Intel Xeon).", "Together these used 38 vCPU-hours."]}}